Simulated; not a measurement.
{"formula": "YZr2Ni9", "space_group": "P4/mmm", "property": "plasma frequency and Fermi velocity", "method": {"name": "r²SCAN", "program": "The DFT code and BoltzTraP2 26.3.1", "known_error": "In our tests on 28 metals, its plasma frequencies missed the measured ones by 13% in the median and were mostly too high, most of all in the magnets Fe and FeSn, at 1.7 and 2.6 times the measured."}, "notes": ["BoltzTraP2 interpolated the bands from 2052 irreducible k-points. The sums over the Fermi surface are at 300 K, without spin–orbit coupling. The plasma frequency is Drude's, unscreened. All electrons are taken to have one mean free path λ, which isn't calculated. Correlations that make electrons heavier are left out."], "caution": "The crystal's structure or ground state is in some doubt; see the notes after the results.", "structure": {"cell": {"a": 3.746, "c": 11.261}, "sites": [["Y", "1a", 0, 0, 0], ["Zr", "2g", 0, 0, 0.3352], ["Ni", "1c", 0.5, 0.5, 0], ["Ni", "2e", 0, 0.5, 0.5], ["Ni", "2h", 0.5, 0.5, 0.338], ["Ni", "4i", 0, 0.5, 0.1759]], "relaxed_in": "r²SCAN", "starting_structure": "a guess, made by putting other elements into a known structure and scaling its cell"}, "values": {"plasma_frequency_eV": 3.31, "rms_fermi_velocity_1e5_m_per_s": 4.63, "resistivity_times_mean_free_path_1e-16_ohm_m2": 27.7, "lowest_plasma_frequency_eV": 3.0, "highest_plasma_frequency_eV": 3.45, "resistivity_times_mean_free_path_along_best_axis_1e-16_ohm_m2": 25.6, "resistivity_times_mean_free_path_along_worst_axis_1e-16_ohm_m2": 33.1}, "ground_state": {"method": "r²SCAN", "program": "dft", "energy_above_hull_meV_per_atom": 75, "magnetic_order": "none"}, "notes_on_the_results": {"notes": ["The plasma frequency is 3.45 eV in the ab plane and 3.00 along c, with a root mean square of 3.31. On their own k-mesh, these sums have 0.26 states per eV and atom at the Fermi level.", "The resistivity times λ is 25.6 × 10⁻¹⁶ Ω m² in the ab plane and 33.1 along c, with a harmonic mean of 27.7.", "The remaining notes are on the crystal's structure and ground state.", "Another structure of this formula, one from Alexandria in space group R-3m, lies 51 meV per atom below the crystal."]}, "run_times": {"this_property": ["r²SCAN single point with band energies (12 atoms, 288 k-points, bands at 60 k-points): 25 s on 4 vCPUs (Intel Xeon).", "r²SCAN single point with band energies, 10 runs (12 atoms, 288 k-points): from 21 s (bands at 140 k-points) to 49 s (bands at 684 k-points) on 16 vCPUs (Intel Xeon), summing to 5.1 min.", "BoltzTraP2, band interpolation and Boltzmann transport, 5 runs (12 atoms): from 10 s (10 bands, 315 irreducible k-points) to 44 s (10 bands, 2,052 irreducible k-points) on 4 vCPUs (AMD EPYC), summing to 89 s.", "Together these used 90 vCPU-minutes."]}}